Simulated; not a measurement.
{"material": "amorphous SiO₂/largely crystalline HfO₂ with an oxide layer of 75% Ta and 25% Nb", "family": "dipole layers between amorphous silica and largely crystalline hafnia", "design": {"dopant": "Ta", "codopant": "Nb", "share": 25}, "added_cations_1e14_per_cm2": {"Nb": 1.81, "Ta": 5.44}, "method": "Learned potentials made this structure. NEP89 quenched the two films, and PET-MAD relaxed them, and then, with every mass set to 25 u, melted the middle of the stack at 5000 K, held it at 3200 K for 4.5 ps, cooled it to 1400 K in 9 ps and then to 100 K, and relaxed it. r²SCAN at 500 eV (PAW, Γ point, dipole correction) then relaxed it for up to 12 steps, towards 0.12 eV/Å. Atoms tagged 0 stayed where the potentials put them, and those tagged 2 moved as one body. The undoped stacks' and crystalline oxides' values were calculated beforehand in the DFT code, with the same PAW files. A threshold shift is the vacuum step of a blank, which is the same stack with a layer of HfO₂, less this stack's.", "check_against_measurements": "This method missed its check: for six elements, differences between mean shifts were 0.32 V off, where 0.25 was allowed and predicting no change gives 0.44. That supports a large change's direction, and not its size. The other quantities are unchecked. No measured shift was compared for Nb.", "limits": "There is no silicon channel, gate metal or fixed charge, and the layer was put at the interface by hand. The potentials have no explicit long-range electrostatics. PET-MAD's energies favour large dipoles more than r²SCAN's do, so it probably exaggerates differences between layers. The slab's free faces can set its gap. The melt's height is fixed by an assumed volume for each oxide, which the added thickness mostly repeats.", "note": "This is one small glass. Its step scatters from glass to glass by 0.6 to 1.2 V, depending on the layer, so only the mean of many is a prediction. A state's shares are as the DFT code divides it among the atoms, and another division would give other shares.", "zero_of_the_shifts": "The blank only adds HfO₂ to HfO₂, which should shift nothing, yet its vacuum step lies 0.26 ± 0.05 V from that of the stack with no layer, for an unknown cause. So the zero of these shifts is unsure by about that much, and those from the blank were mostly more negative than the measured ones. This layer's mean shift is negative from the blank and positive from the stack with no layer, so the calculation doesn't show which way it moves a threshold.", "threshold_shift_of_all_cells_V": {"mean": -0.196, "standard_error": 0.076, "cells": 127, "mean_from_the_stack_with_no_layer": 0.067}, "r2SCAN": {"vacuum_step_hafnia_less_silica_eV": -0.925, "slab_gap_eV": 2.968, "highest_filled_state_shares": {"O": 0.94, "Si": 0.0, "Hf": 0.06, "Nb": 0.0, "Ta": 0.0}, "lowest_empty_state_shares": {"O": 0.31, "Si": 0.01, "Hf": 0.02, "Nb": 0.63, "Ta": 0.04}, "threshold_shift_V": -0.6, "largest_force_left_eV_per_angstrom": 1.461, "dopants": {"Nb": {"effective_coordination_number": 4.57, "oxygen_bond_angstrom": 1.912, "share_of_its_oxygens_on_Si": 0.11, "share_of_its_oxygens_on_Hf": 0.33}, "Ta": {"effective_coordination_number": 4.59, "oxygen_bond_angstrom": 1.907, "share_of_its_oxygens_on_Si": 0.27, "share_of_its_oxygens_on_Hf": 0.42}}, "Si_O_Si_bridges": 43, "oxygens_on_one_Si": 10, "O_O_bonds": 0}, "structure_from_the_learned_potentials": {"cell_angstrom": [10.5, 10.5, 30.0], "elements": "O Si Si O O O Si O O O O Si O Si Si O Si Si O O O Si Si O O O O O O O O O Si O O O Si Si O O O Si O O O O Si O Si O Si O O O O Si O O Si Si O O Si Si O O Si O Si O O O Hf O O Hf O O Hf O O O Hf Hf Hf O O Hf O O Hf O O Hf O O O Hf O O O O O O Hf Hf O O O O O O O O O O O Hf Hf O O O O O O Hf Hf O O Hf O O Hf Hf Hf O O O O Hf O Hf Hf Hf Nb O O O Ta Ta Ta Ta O O O O O O O O O Ta O Nb O O O O O Ta O O", "tags": "1101111001111010111110111011011110010100000000110000011001111100100100001221221122211221221112221111111221112112122212211121221222112222211112211111111111111111111111111111", "positions_angstrom": [[1.788, 2.608, 9.353], [1.578, 8.167, 9.556], [0.545, 3.571, 8.9], [4.48, 5.238, 13.087], [10.184, 4.152, 10.146], [9.267, 2.908, 15.117], [0.778, 9.731, 13.886], [4.433, 6.752, 5.313], [5.133, 9.379, 5.809], [8.451, 9.481, 10.42], [4.846, 5.443, 9.552], [8.719, 4.837, 10.361], [0.598, 7.443, 10.657], [8.955, 9.348, 6.949], [4.348, 8.932, 14.37], [5.259, 4.156, 5.369], [8.214, 6.571, 12.493], [7.137, 9.166, 11.29], [7.139, 6.251, 13.735], [4.314, 1.489, 9.84], [8.438, 5.076, 11.922], [8.358, 6.497, 8.203], [0.806, 0.288, 11.141], [6.404, 1.816, 14.706], [3.186, 3.5, 11.349], [4.256, 7.725, 7.75], [8.86, 6.339, 9.715], [7.266, 7.581, 11.628], [6.817, 6.023, 8.127], [0.445, 3.792, 20.428], [7.122, 9.973, 12.714], [4.19, 10.23, 13.386], [5.711, 0.608, 9.518], [9.848, 2.943, 7.925], [9.446, 10.3, 8.163], [3.042, 8.309, 15.088], [4.066, 5.213, 5.747], [2.93, 2.152, 10.43], [5.896, 3.523, 7.779], [5.955, 1.586, 5.854], [10.474, 4.151, 5.636], [6.244, 3.152, 6.233], [1.408, 8.662, 7.986], [2.59, 8.597, 5.746], [10.284, 9.016, 6.024], [8.441, 7.936, 7.523], [5.427, 6.266, 13.866], [10.072, 1.004, 10.311], [6.064, 0.06, 6.467], [7.864, 3.404, 6.047], [1.165, 8.214, 6.453], [2.559, 4.74, 5.299], [1.379, 4.453, 7.802], [7.329, 1.119, 9.491], [0.107, 10.436, 12.568], [1.242, 4.994, 6.251], [0.971, 6.608, 6.282], [2.68, 6.928, 9.472], [0.768, 7.195, 12.262], [8.789, 0.324, 9.56], [5.82, 9.75, 10.478], [7.35, 4.158, 9.795], [9.262, 3.897, 6.711], [3.867, 6.323, 8.54], [2.076, 1.245, 11.465], [5.434, 0.229, 7.967], [4.122, 8.143, 6.152], [1.594, 9.637, 10.272], [6.134, 4.733, 8.84], [9.126, 5.378, 7.353], [7.634, 10.082, 6.31], [3.843, 5.244, 7.346], [3.908, 2.061, 19.353], [5.552, 7.643, 22.884], [5.551, 10.367, 22.691], [0.182, 2.064, 19.285], [9.052, 7.643, 22.883], [7.304, 5.157, 24.645], [2.362, 1.828, 15.717], [7.371, 3.697, 20.848], [9.054, 10.366, 22.691], [0.301, 2.716, 24.695], [9.052, 3.864, 24.272], [9.094, 4.845, 20.592], [5.438, 9.95, 20.658], [3.801, 5.158, 24.646], [9.05, 2.392, 22.883], [4.709, 9.913, 17.363], [3.801, 7.966, 24.698], [7.301, 2.715, 24.701], [9.068, 10.081, 20.587], [3.87, 6.179, 21.009], [5.689, 8.539, 18.532], [9.053, 9.113, 24.274], [0.302, 7.965, 24.697], [0.303, 10.408, 24.648], [7.518, 6.974, 17.135], [2.055, 5.018, 20.653], [8.969, 3.33, 19.023], [3.967, 8.741, 20.521], [7.342, 6.229, 20.993], [7.316, 8.941, 20.568], [7.246, 1.044, 20.97], [0.301, 5.158, 24.646], [2.052, 3.863, 24.272], [7.313, 7.388, 19.179], [3.749, 1.209, 16.982], [0.251, 6.215, 21.076], [7.302, 10.406, 24.648], [5.701, 1.885, 11.966], [7.348, 4.016, 16.528], [9.054, 5.117, 22.688], [5.663, 3.168, 19.201], [2.053, 10.366, 22.691], [5.552, 5.117, 22.69], [5.552, 2.392, 22.885], [9.097, 6.215, 19.108], [5.552, 3.864, 24.272], [7.301, 6.528, 23.172], [1.983, 6.472, 19.216], [9.702, 7.101, 12.815], [3.652, 3.774, 20.481], [2.052, 2.392, 22.883], [4.024, 1.063, 21.04], [3.802, 2.716, 24.698], [3.802, 1.277, 23.174], [5.555, 4.764, 20.606], [7.302, 7.965, 24.7], [2.051, 5.117, 22.689], [2.052, 9.113, 24.273], [0.124, 8.899, 20.582], [8.57, 0.347, 16.117], [0.301, 6.527, 23.171], [5.553, 9.114, 24.274], [0.3, 1.277, 23.173], [2.051, 7.644, 22.881], [3.802, 10.407, 24.649], [9.045, 8.804, 18.49], [2.058, 2.307, 18.8], [0.177, 7.465, 19.319], [0.671, 7.989, 17.34], [7.301, 1.278, 23.174], [3.801, 6.528, 23.172], [3.981, 7.304, 19.152], [9.877, 9.732, 16.931], [3.564, 6.323, 17.252], [0.541, 0.488, 17.466], [5.0, 7.76, 13.469], [5.823, 0.74, 13.254], [7.401, 2.242, 19.441], [2.786, 4.332, 12.95], [0.158, 4.317, 15.122], [5.327, 0.544, 18.959], [9.205, 5.578, 15.217], [5.358, 9.491, 15.514], [0.054, 1.119, 20.986], [1.41, 8.415, 13.122], [3.165, 8.78, 17.758], [3.184, 3.056, 14.338], [0.888, 3.866, 13.496], [1.39, 5.83, 15.52], [2.255, 7.254, 16.455], [5.51, 5.884, 15.413], [7.773, 2.104, 15.942], [5.661, 6.077, 19.106], [1.806, 5.951, 12.471], [1.73, 0.34, 14.612], [1.058, 3.192, 16.346], [10.344, 9.187, 15.104], [7.409, 5.711, 15.863], [7.016, 1.778, 17.59], [8.906, 0.862, 19.026]]}, "structure_after_r2SCAN": {"cell_angstrom": [10.5, 10.5, 30.0], "elements": "O Si Si O O O Si O O O O Si O Si Si O Si Si O O O Si Si O O O O O O O O O Si O O O Si Si O O O Si O O O O Si O Si O Si O O O O Si O O Si Si O O Si Si O O Si O Si O O O Hf O O Hf O O Hf O O O Hf Hf Hf O O Hf O O Hf O O Hf O O O Hf O O O O O O Hf Hf O O O O O O O O O O O Hf Hf O O O O O O Hf Hf O O Hf O O Hf Hf Hf O O O O Hf O Hf Hf Hf Nb O O O Ta Ta Ta Ta O O O O O O O O O Ta O Nb O O O O O Ta O O", "tags": "1101111001111010111110111011011110010100000000110000011001111100100100001221221122211221221112221111111221112112122212211121221222112222211112211111111111111111111111111111", "positions_angstrom": [[1.824, 2.673, 9.406], [1.594, 8.179, 9.559], [0.545, 3.571, 8.9], [4.603, 5.327, 13.294], [10.164, 4.167, 10.132], [9.611, 3.09, 15.66], [0.854, 9.749, 13.834], [4.433, 6.752, 5.313], [5.133, 9.379, 5.809], [8.49, 9.526, 10.429], [4.847, 5.451, 9.547], [8.714, 4.876, 10.378], [0.642, 7.483, 10.702], [8.955, 9.348, 6.949], [4.671, 9.072, 14.605], [5.259, 4.156, 5.369], [8.308, 6.631, 12.567], [7.204, 9.265, 11.361], [7.301, 6.321, 13.865], [4.378, 1.538, 9.903], [8.435, 5.147, 11.934], [8.358, 6.497, 8.203], [0.84, 0.294, 11.107], [6.803, 1.972, 14.857], [3.238, 3.52, 11.442], [4.256, 7.725, 7.75], [8.859, 6.369, 9.714], [7.365, 7.69, 11.751], [6.817, 6.023, 8.127], [0.913, 4.278, 20.692], [7.25, 10.154, 12.73], [4.482, 10.396, 13.676], [5.734, 0.623, 9.521], [9.848, 2.943, 7.925], [9.446, 10.3, 8.163], [3.309, 8.518, 15.301], [4.066, 5.213, 5.747], [2.971, 2.206, 10.49], [5.896, 3.523, 7.779], [5.955, 1.586, 5.854], [10.474, 4.151, 5.636], [6.244, 3.152, 6.233], [1.408, 8.662, 7.986], [2.59, 8.597, 5.746], [10.284, 9.016, 6.024], [8.441, 7.936, 7.523], [5.583, 6.384, 14.014], [10.112, 1.04, 10.278], [6.064, 0.06, 6.467], [7.864, 3.404, 6.047], [1.165, 8.214, 6.453], [2.559, 4.74, 5.299], [1.379, 4.453, 7.802], [7.349, 1.15, 9.478], [0.118, 10.357, 12.493], [1.242, 4.994, 6.251], [0.971, 6.608, 6.282], [2.68, 6.93, 9.463], [0.88, 7.203, 12.301], [8.814, 0.355, 9.556], [5.877, 9.8, 10.516], [7.347, 4.186, 9.811], [9.262, 3.897, 6.711], [3.867, 6.323, 8.54], [2.105, 1.248, 11.466], [5.434, 0.229, 7.967], [4.122, 8.143, 6.152], [1.645, 9.667, 10.228], [6.134, 4.733, 8.84], [9.126, 5.378, 7.353], [7.634, 10.082, 6.31], [3.843, 5.244, 7.346], [4.243, 2.468, 19.757], [5.951, 8.06, 23.215], [5.95, 10.783, 23.021], [0.619, 2.577, 19.718], [9.451, 8.059, 23.213], [7.703, 5.573, 24.976], [2.314, 1.757, 15.808], [7.774, 4.136, 21.178], [9.453, 10.783, 23.022], [0.7, 3.132, 25.026], [9.451, 4.28, 24.603], [9.466, 5.332, 20.916], [5.82, 10.391, 20.907], [4.2, 5.574, 24.976], [9.449, 2.809, 23.213], [5.003, 10.213, 17.512], [4.2, 8.382, 25.028], [7.7, 3.132, 25.032], [9.463, 10.562, 20.9], [4.267, 6.613, 21.334], [6.061, 8.928, 18.794], [9.452, 9.529, 24.605], [0.702, 8.382, 25.028], [0.702, 10.824, 24.979], [7.757, 7.141, 17.409], [2.444, 5.582, 21.001], [9.373, 3.85, 19.333], [4.406, 9.138, 20.846], [7.754, 6.667, 21.291], [7.728, 9.409, 20.779], [7.641, 1.483, 21.205], [0.7, 5.574, 24.976], [2.452, 4.279, 24.603], [7.69, 7.8, 19.415], [3.96, 1.168, 16.638], [0.618, 6.688, 21.381], [7.701, 10.822, 24.978], [5.753, 2.069, 12.142], [7.423, 4.225, 16.643], [9.453, 5.533, 23.019], [6.061, 3.532, 19.584], [2.452, 10.782, 23.021], [5.952, 5.534, 23.02], [5.952, 2.809, 23.216], [9.483, 6.642, 19.389], [5.952, 4.28, 24.603], [7.7, 6.945, 23.503], [2.361, 7.0, 19.534], [9.824, 7.083, 12.88], [3.963, 4.248, 20.709], [2.452, 2.808, 23.214], [4.458, 1.485, 21.398], [4.201, 3.133, 25.029], [4.201, 1.693, 23.504], [5.936, 5.164, 20.934], [7.702, 8.381, 25.03], [2.45, 5.533, 23.02], [2.451, 9.529, 24.604], [0.475, 9.378, 20.774], [8.723, 0.516, 16.371], [0.7, 6.944, 23.502], [5.952, 9.53, 24.605], [0.7, 1.694, 23.503], [2.451, 8.06, 23.212], [4.201, 10.823, 24.98], [9.39, 9.16, 18.611], [2.438, 2.261, 19.052], [0.527, 7.921, 19.536], [1.014, 8.267, 17.525], [7.7, 1.694, 23.505], [4.2, 6.945, 23.502], [4.391, 7.709, 19.454], [10.17, 9.885, 16.902], [3.924, 6.562, 17.608], [0.978, 0.636, 16.972], [5.178, 7.89, 13.612], [6.053, 0.956, 13.435], [7.86, 2.713, 19.731], [2.932, 4.376, 13.071], [0.472, 4.588, 15.501], [5.399, 0.896, 19.138], [9.404, 5.729, 15.508], [5.724, 9.483, 15.759], [0.459, 1.607, 21.374], [1.544, 8.416, 13.163], [3.519, 9.052, 18.002], [3.22, 3.033, 14.366], [1.024, 4.129, 13.82], [1.699, 6.091, 15.85], [2.643, 7.5, 16.753], [5.685, 6.15, 15.594], [8.043, 2.317, 16.235], [6.049, 6.461, 19.444], [1.925, 5.968, 12.473], [1.782, 0.422, 14.438], [1.454, 3.439, 16.633], [10.398, 9.249, 15.069], [7.583, 5.939, 16.078], [7.379, 2.067, 17.967], [9.48, 1.355, 19.316]]}, "run_times": ["melt and quench of 2 cells with the learned potential PET-MAD, 64 runs (172 atoms): 3,466 to 6,627 s each on 4 vCPUs (AMD EPYC, Intel Xeon).", "r²SCAN relaxation, 128 runs (172 atoms): 137 to 808 s each on 16 vCPUs (AMD EPYC, Intel Xeon).", "HSE06 single point, 4 runs (172 atoms): 474 to 618 s each on 16 vCPUs (AMD EPYC)."]}